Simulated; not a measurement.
{"formula": "Mg2Fe3Sn", "space_group": "R-3m", "property": "band gap", "method": {"name": "HSE06, without phonons or spin–orbit coupling", "program": "dft", "known_error": "In our tests HSE06 closed several narrow gaps, of up to 0.3 eV, and an optical one of 0.75 eV. A zero can also be false where the real crystal has a lower symmetry."}, "notes": ["The remaining notes are on the crystal's structure and ground state.", "r²SCAN puts the magnetic metals Cr, Fe and Co too low in energy beside many of their compounds, so one that has been made can seem unstable, most of all where that element is among its competing phases.", "r²SCAN can give a metal moments that are too large, or that the real one lacks, and can choose the wrong order."], "structure": {"cell": {"a": 5.153, "c": 12.914}, "sites": [["Mg", "6c", 0, 0, 0.381], ["Fe", "9d", 0.5, 0, 0.5], ["Sn", "3a", 0, 0, 0]], "relaxed_in": "r²SCAN", "starting_structure": "a guess, made by putting other elements into a structure that a learned potential had relaxed, and scaling its cell"}, "values": {"band_gap_eV": 0.0}, "ground_state": {"method": "r²SCAN", "program": "dft", "energy_above_hull_meV_per_atom": 230, "band_gap_eV": 0.0, "band_gap_with_spin_orbit_eV": 0.0, "magnetic_order": "antiferromagnetic"}, "run_times": {"this_property": ["HSE06 single point with band energies (12 atoms, 108 k-points, bands at 11 k-points, spin-polarised): 97 s on 16 vCPUs (AMD EPYC).", "HSE06 single point (12 atoms, 108 k-points, spin-polarised): 44 s on 16 vCPUs (AMD EPYC).", "Together these used 38 vCPU-minutes."]}}